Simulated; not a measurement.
{"fragment": "Ti(HN(CH3)2)(N(CH3)2)2CpN", "formula": "TiC11H24N4", "abbreviations": {"Cp": "cyclopentadienyl, C5H5"}, "face": "TiN(100)", "about": "Part of a network of reactions for the thermal atomic layer deposition of TiN on itself. The slab was cut from the crystal at rev-vdW-DF2's lattice (a = 4.230 Å), and is 6.4 Å thick, with its lowest 50% of atoms held and N and Ti outermost. In rev-vdW-DF2 it had the lowest surface energy of 6 endings with the film's own formula, of 6 low-index faces that aren't polar, each in its smallest cell. In rev-vdW-DF2's tests of this slab with Cl, CO and an adatom, a finer k-mesh than the energies' moved an energy of adsorption by up to 0.03 eV (1.4%), a wider cell (where the site was the same) by 0.010 eV (0.5%), and more held layers by 0.12 eV (6.2%), where the percentages are of those energies' mean size. Its low work function can bring the program's warning of density in the vacuum, but 7.5 Å more vacuum moved the energies of NH₃, NH₂ and Br by under 0.001 eV (0.1% of their binding). Vibrations are taken on a rigid slab, so by the reduced mass the stretch of a bond to one of its N, other than H's, can be a quarter or more too low.", "method": "Plane-wave PAW DFT. rev-vdW-DF2 made the structures and vibrations, from starts that learned potentials proposed, and r²SCAN+rVV10, optB88-vdW and RPBE are single points on those structures. optB88-vdW is close kin to rev-vdW-DF2, so their agreement shows little, and RPBE has no dispersion, so it binds large fragments too weakly. A star marks what is adsorbed. Each fragment is alone in its cell on a clean face, where a film that grows is crowded and rough. Energies are electronic, with no zero-point energy unless they say so. The slab is Ti60N60, with its lowest 60 atoms held, in a cell of 1.34 nm² by 27.5 Å, with a dipole correction. Its k-mesh is 2×2 shifted for structures and 2×2 shifted for energies, which are extrapolated from a Gaussian smearing of 0.2 eV. Each energy had a search for lower electronic states. rev-vdW-DF2's also tested for a magnet, and the other methods have spin only where it found one. Free molecules and solids were relaxed in rev-vdW-DF2 too, in cells and meshes of their own, and each method has one cutoff for them and the slab. Atoms count as bonded within 1.22 times the sum of their covalent radii plus 0.1 Å, and hollows of different stacking aren't told apart. Wavenumbers are with the slab held still, so by the reduced mass the stretch of a bond to one of its atoms is too low, by up to about half where that atom is much the lighter.", "search": "The learned potential PET-MAD relaxed 112 starts, which were made by docking it at random sites. It then tried 96 changes to the lowest. Another learned potential relaxed 144 more starts. DFT relaxed 3 of the proposed structures.", "known_errors": ["Against 9 binding energies of H, O and small molecules on Ru, Rh and Ir, derived from measurements, the mean absolute error was 0.33 eV (29% of the mean size) in rev-vdW-DF2, 0.49 (43%) in r²SCAN+rVV10, 0.33 (29%) in optB88-vdW and 0.29 (25%) in RPBE. In rev-vdW-DF2, all of them were too strong. RPBE's error is mostly that of NH₃ and two alkanes, which it binds too weakly or not at all. In rev-vdW-DF2, 7 differences between them of over 0.2 eV (0.61 on average) were 25% off, and 100% had the right sign. So rev-vdW-DF2 missed our pass mark (0.2 eV and 25%, with differences under 50% off and 85% right in sign). Trends between faces are barely tested. No measured case had a halogen, a precursor or a large ligand, or was on Mo or a compound.", "In all 26 whole reactions that were checked against tabulated enthalpies (of metal halides, carbonyls and RuO₄), all four methods put the way from the gaseous precursor to the film too far uphill, by a mean 1.6 to 1.9 eV a molecule (47% to 57% of the mean size). Their spread doesn't show this error, and how it's shared among the steps is unknown.", "A random 75 early fragments were searched again, about three times as hard and from another seed. In rev-vdW-DF2 that found a state over 0.1 eV lower (3% of a mean formation energy) in 6 of them, by at most 0.8 eV. The larger ones among them had had about 50 to 65 starts on PET-MAD, where later ones have 112."], "first_starts_that_became_something_else_on_PET-MAD": {"Ti(N(CH3)2)2CpN* + HN(CH3)2*": 42, "Ti(CH3N(CH3)N)(HN(CH3)2)(N(CH3)2)(Cp)*": 19, "Ti(cyclo[CH(N)CHCHCHCH])(HN(CH3)2)(N(CH3)2)2*": 11, "Ti(HN(CH3)2)(N(CH3)2)2N* + (Cp)*": 8, "others": 17}, "formation_energy_eV": {"reaction": "Ti(solid) + 11 CH4(g) + 4 NH3(g) → Ti(HN(CH3)2)(N(CH3)2)2CpN* + 16 H2(g)", "rev-vdW-DF2": 8.17, "r²SCAN+rVV10": 8.92, "optB88-vdW": 7.37, "RPBE": 12.96, "range": "5.59 eV, 60% of their mean size (1.55 eV without RPBE)", "signs": "agree"}, "in_rev-vdW-DF2": {"bonded": "Ti to 1 Ti; N to 1 Ti (×2)", "bonds_to_the_slab_Å": {"Ti1–Ti(s)": [3.3], "N16–Ti(s)": [2.29], "N40–Ti(s)": [1.83]}, "own_bonds_Å": {"Ti1–N6": 2.26, "C2–N6": 1.47, "N6–C8": 1.48, "Ti1–N16": 2.25, "C12–N16": 1.47, "N16–C17": 1.47, "Ti1–N25": 1.92, "C21–N25": 1.45, "N25–C26": 1.45, "C30–C32": 1.4, "Ti1–C34": 2.58, "C32–C34": 1.43, "C34–C36": 1.44, "C30–C38": 1.42, "C36–C38": 1.4, "Ti1–N40": 1.77}, "bader_charge_e": -1.08, "bader_charges_e": {"Ti1": 1.9, "C2": 0.31, "N6": -1.03, "C8": 0.32, "C12": 0.31, "N16": -1.13, "C17": 0.29, "C21": 0.33, "N25": -1.08, "C26": 0.33, "C30": -0.1, "C32": -0.09, "C34": -0.25, "C36": -0.16, "C38": -0.09, "N40": -1.23}, "work_function_eV": {"clean": 3.18, "with_it": 3.38}, "d_band_centre_of_the_bonded_atoms_when_clean_eV": 0.79, "largest_move_of_a_slab_atom_Å": 0.48, "wavenumbers_cm-1": "34 51 52 64 78 82 89 106 113 117 124 134 143 161 178 189 202 208 218 223 232 242 252 261 266 279 288 299 353 355 363 404 413 434 441 479 524 550 585 599 614 691 721 803 828 831 854 868 888 905 955 997 1003 1015 1024 1034 1038 1042 1045 1048 1058 1069 1089 1096 1105 1109 1120 1132 1184 1189 1226 1251 1252 1344 1348 1353 1366 1377 1384 1393 1402 1405 1408 1413 1421 1423 1428 1434 1435 1440 1447 1448 1453 1455 1460 1468 2703 2778 2842 2850 2869 2874 2876 2892 2905 2909 2956 2998 3012 3020 3024 3026 3028 3029 3052 3098 3113 3122 3147 3160", "poses_and_their_eV_above_it_on_the_structures_mesh": [["Ti to 1 Ti; N to 1 Ti (×2)", 0.0], ["Ti to 1 Ti; N to 1 Ti (×2)", 0.26]], "structure_Å": "Ti1 0.00 0.00 3.27; C2 -1.60 -2.71 3.10; H3 -2.23 -2.18 2.37; H4 -0.72 -3.13 2.60; H5 -2.21 -3.52 3.54; N6 -1.16 -1.74 4.12; H7 -2.01 -1.31 4.52; C8 -0.45 -2.45 5.21; H9 -0.25 -1.75 6.03; H10 0.51 -2.83 4.83; H11 -1.05 -3.29 5.59; C12 -0.05 3.19 2.77; H13 -1.14 3.21 2.61; H14 0.14 3.36 3.84; H15 0.39 4.07 2.25; N16 0.55 1.94 2.28; C17 1.99 2.05 2.59; H18 2.16 2.27 3.66; H19 2.51 1.12 2.35; H20 2.45 2.91 2.05; C21 2.54 -0.55 4.77; H22 2.70 -1.13 3.85; H23 3.35 0.20 4.85; H24 2.64 -1.22 5.64; N25 1.24 0.09 4.74; C26 1.01 0.83 5.97; H27 1.10 0.17 6.86; H28 1.76 1.64 6.10; H29 0.01 1.28 5.99; C30 -3.79 -0.18 4.58; H31 -4.56 -0.83 5.00; C32 -3.50 -0.03 3.21; H33 -3.99 -0.55 2.39; C34 -2.41 0.89 3.09; H35 -2.10 1.41 2.18; C36 -2.08 1.34 4.41; H37 -1.41 2.15 4.66; C38 -2.91 0.66 5.32; H39 -2.89 0.77 6.40; N40 0.86 -1.07 2.16; Ti(s) 0.95 -1.17 0.33; Ti(s) 0.25 1.73 0.03"}, "run_times": ["a search for a fragment's poses with the learned potential PET-MAD (160 atoms): 3,634 s on 16 vCPUs (Intel Xeon).", "relaxations with a learned potential, and not DFT (160 atoms): 53 s on one shared H100.", "rev-vdW-DF2 relaxation of a slab, 4 runs (120 to 160 atoms): 53 to 851 s each on 16 vCPUs (AMD EPYC, Intel Xeon).", "rev-vdW-DF2 single point on a slab, with a search for lower electronic states, 3 runs (120 to 160 atoms): 42 to 694 s each on 16 vCPUs (AMD EPYC).", "r²SCAN+rVV10 single point on a slab, with a search for lower electronic states, 2 runs (120 to 160 atoms): 413 to 860 s each on 16 vCPUs (Intel Xeon).", "optB88-vdW single point on a slab, with a search for lower electronic states, 2 runs (120 to 160 atoms): 58 to 69 s each on 16 vCPUs (AMD EPYC).", "RPBE single point on a slab, with a search for lower electronic states, 2 runs (120 to 160 atoms): 42 to 61 s each on 16 vCPUs (AMD EPYC).", "rev-vdW-DF2 force constants of an adsorbate by finite differences in the DFT code, 7 runs (160 atoms): 1,096 to 2,179 s each on 16 vCPUs (AMD EPYC, Intel Xeon)."]}